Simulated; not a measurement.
{"formula": "BeB2C2", "space_group": "Pmmn", "property": "orbital make-up of the electronic states", "method": {"name": "r²SCAN, with Löwdin's projections of the states", "program": "our DFT code", "known_error": "In our tests on 61 crystals, our DFT code and VASP agreed within 0.05 eV on a centre and 1 point on a share nine times in ten, but another choice of orbitals often changes a share by 10 to 60% of itself, and typically moves a centre by 0.1 eV, or by 0.3 for an early metal's d and 0.7 for a metal's p."}, "notes": ["Our DFT code projects the states on free atoms' orbitals, made orthogonal by Löwdin's method, and our own script averages over energy, so counts and shares are approximate.", "A shell's centre is the mean energy of the middle 80% of its filled states, over all its element's atoms, and its marks are the means around their 10% and 90% points. Its count includes its share of the bonds, so a formally empty shell has one too.", "Energies are from the valence-band top, and states are counted down to −17 eV. A shell may have gaps between its marks, so its centre is a mean and needn't be a level. Weight in a distant band can pull a mark far out, and the centre too.", "The shares of the highest filled and the lowest empty state are means over any states that are degenerate with them. Those within 0.3 eV can differ, since a flatter band nearby can outweigh that state.", "The rest of the states lies in shells that aren't named, such as most elements' outer s, or in no orbital, as between the atoms."], "caution": "The crystal's structure or ground state is in some doubt; see the notes after the results.", "structure": {"origin_choice": 2, "cell": {"a": 5.414, "b": 6.134, "c": 4.684}, "sites": [["Be", "4e", 0.25, 0.0465, 0.182], ["B", "2a", 0.25, 0.25, 0.5204], ["B", "2b", 0.25, 0.75, 0.5021], ["B", "4f", 0.5017, 0.25, 0.007], ["C", "2a", 0.25, 0.25, 0.8547], ["C", "2b", 0.25, 0.75, 0.1671], ["C", "4f", 0.0071, 0.25, 0.3384]], "relaxed_in": "r²SCAN", "starting_structure": "a calculated one from the Materials Project"}, "values": {"filled_shells": {"B 2p": {"electrons_per_atom": 2.2, "centre_eV": null, "lower_mark_eV": null, "upper_mark_eV": -1.6}, "C 2p": {"electrons_per_atom": 3.4, "centre_eV": -4.11, "lower_mark_eV": -8.3, "upper_mark_eV": -1.2}}, "shares_within_0.3_eV_of_the_valence_band_top_percent": {"C 2p": 68, "B 2p": 31, "the rest": 1}, "shares_within_0.3_eV_of_the_conduction_band_bottom_percent": {"B 2p": 63, "C 2p": 29, "the rest": 9}, "shares_of_the_highest_filled_state_percent": {"C 2p": 69, "B 2p": 30, "the rest": 1}, "shares_of_the_lowest_empty_state_percent": {"B 2p": 66, "C 2p": 27, "the rest": 7}}, "ground_state": {"method": "r²SCAN", "program": "our DFT code", "energy_above_hull_meV_per_atom": 12, "magnetic_order": "none"}, "notes_on_the_results": {"notes": ["Part of B 2p lies far down, among the s bands, which pull its lower mark down to −12.9 eV, and can pull its centre too, which comes out at −5.73 eV, so neither is given as a value.", "The remaining notes are on the crystal's structure and ground state.", "In r²SCAN, a gap as narrow as this crystal's is often half the real one, or less."]}, "run_times": {"this_property": ["Our DFT code, r²SCAN single point with density of states (20 atoms, 180 k-points, 1,080-point k-mesh for the density of states): 17 s on 16 vCPUs (AMD EPYC)."]}}